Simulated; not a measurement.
{"formula": "Ba3Au2Al4", "space_group": "C2/m", "property": "electric field gradients and quadrupole couplings", "method": {"name": "r²SCAN", "program": "dft", "known_error": "These runs use's own PAW data, which differ from the ground state's."}, "notes": ["The gradients are for atoms at rest. Vzz is the tensor's principal value of largest size. A coupling is the size of eQVzz/h, for the isotope's tabulated quadrupole moment Q (Stone, IAEA, INDC(NDS)-0833, 2021). A site's number counts its element's sites in the structure's order.", "Spin–orbit coupling is left out, which can move the gradients at and beside Au. In our tests it moved some heavy elements' by next to nothing, and Bi's in Bi₂Se₃ by over half."], "caution": "Some of these results are doubtful; see the notes after them.", "structure": {"cell": {"a": 12.588, "b": 4.492, "c": 9.689, "beta": 108.82}, "sites": [["Ba", "2a", 0, 0, 0], ["Ba", "4i", 0.4128, 0, 0.3147], ["Au", "4i", 0.3125, 0, 0.696], ["Al", "4i", 0.1693, 0, 0.4306], ["Al", "4i", 0.2687, 0, 0.9361]], "relaxed_in": "r²SCAN", "starting_structure": "a calculated one from the Alexandria database"}, "values": {"sites": {"Ba1": {"Vzz_1e21_V_per_m2": -9.36, "asymmetry": 0.79, "isotope": "137Ba", "quadrupole_coupling_size_MHz": 53.4, "highest_NQR_line_MHz": 29.4}, "Ba2": {"Vzz_1e21_V_per_m2": 9.49, "asymmetry": 0.4, "isotope": "137Ba", "quadrupole_coupling_size_MHz": 54.2, "highest_NQR_line_MHz": 27.8}, "Au": {"Vzz_1e21_V_per_m2": -16.3, "asymmetry": 0.75, "Vzz_axis": "along c", "isotope": "197Au", "quadrupole_coupling_size_MHz": 216, "highest_NQR_line_MHz": 118}, "Al1": {"Vzz_1e21_V_per_m2": 1.93, "asymmetry": 0.24, "isotope": "27Al", "quadrupole_coupling_size_MHz": 6.85, "highest_NQR_line_MHz": 2.03}, "Al2": {"Vzz_1e21_V_per_m2": 0.67, "asymmetry": 0.8, "isotope": "27Al", "quadrupole_coupling_size_MHz": 2.38, "highest_NQR_line_MHz": 0.651}}}, "ground_state": {"method": "r²SCAN", "program": "dft", "energy_above_hull_meV_per_atom": 80, "magnetic_order": "none"}, "notes_on_the_results": {"notes": ["By Löwdin's projections in the DFT code, Au's d orbitals hold 9.59 electrons, and dxy + dx²−y² − (dxz + dyz)/2 − dz² is +0.05, with z along the axis of Vzz. These counts move charge from anions to cations, so they compare only between sites with like neighbours, and to about 0.03 electron. A positive imbalance makes Vzz more positive, but uneven p orbitals, which aren't counted, often outweigh it.", "The gradient at Au is less sure than the known error says. Those of linear gold(I) were 11 to 38% too small, and those of square-planar gold(III) up to 1.9 mm/s off, most of all where the measured one is near zero.", "At Ba1, Ba2, Al1 and Al2, a coarser mesh of k-points may change the gradient by up to a quarter, or by 0.04 × 10²¹ V/m² where it is small.", "Where the asymmetry is near 1, Vzz's sign and axis say little."]}, "run_times": {"this_property": ["r²SCAN single point with electric field gradients (9 atoms, 1,680 k-points): 45 s on 16 vCPUs (Intel Xeon).", "r²SCAN single point with electric field gradients on a coarser k-mesh as a check (9 atoms, 768 k-points): 55 s on 4 vCPUs (Intel Xeon).", "r²SCAN single point (9 atoms, 400 k-points): 13 s on 16 vCPUs (AMD EPYC).", "Together these used 19 vCPU-minutes."]}}